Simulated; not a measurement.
{"material": "amorphous Mg₀.₆P₀.₄O₁.₆ on monolayer WS₂", "family": "amorphous insulators on monolayer channels", "design": {"channel": "WS2", "host": "Mg", "guest": "P", "share": 0.4, "nitrogen": 0}, "what": "one periodic stack of amorphous Mg₀.₆P₀.₄O₁.₆ and monolayer WS₂, with two interfaces", "formula": "Mg30W12H8O84P20S24", "method": "A stack is periodic, with one perfect trigonal prismatic sheet of 12 formula units between the two faces of a film of the insulator. The film was melted and quenched alone by the learned potential PET-MAD, with every mass set to 25 u, and four hydrogens on each face, which extra anions balance (two H₂O in an oxide). Restraints kept it within 21 Å, the anions apart, and each hydrogen on an anion near its face. That potential, with D3's dispersion, laid the sheet on the film and set the stack's height. Then r²SCAN+rVV10 relaxed its atoms for up to about eight steps at Γ, and r²SCAN at one other k-point lined up the sheet and the film's middle by the potentials at their atoms. The insulator's edges are medians over 6 cells of the glass alone, which PET-MAD quenched and r²SCAN relaxed. They are from PBE0 with 1/ε∞ of exact exchange, in one snapshot of PET-MAD's zero-point and 300 K vibrations. The sheet is cut from the 2H crystal, as r²SCAN+rVV10 relaxes that. Its edges are the free sheet's in HSE06, each moved as spin–orbit coupling moves r²SCAN's. The code is our DFT code, but for the crystal, the spin–orbit shifts and the glass's ε∞, which are VASP's.", "check_against_measurements": {"summary": "This method failed its check, against 20 barriers for holes by photoemission on MoS₂ and WS₂ of one or more layers. A change of insulator was 1.31 eV off (root mean square), where 0.5 was allowed and predicting no change gives 1.28. The values were 1.0 eV off, and the worst, one each of TiO₂ and ZnO, 2.5 eV. Three changes of channel on silica were 0.95 eV off, against 0.57. Six conduction edges by internal photoemission were from 0.4 eV too low to 1.4 eV too high. These figures are from before hydrogen was tethered to the anions in the melt. The channel's gap, which the barrier for electrons subtracts, is unchecked, as are the density, the permittivity and the bonds.", "properties": {}}, "caveats": ["The barriers rest on the dipoles of the film's faces, which the potential and the assumed amount of hydrogen set, and the standard errors leave that out. The potential feels no long-range field, and nothing keeps a film unpolarised. So a stack's barriers are for the film's middle, between faces whose own can differ by 2 eV. An insulator that is grown on a sheet may meet it quite differently, and its screening of the sheet's gap isn't included.", "A stack has a gap if r²SCAN gives it over 0.3 eV at its one k-point. The others are averaged in, and the mean is unsound if they are the majority.", "By our own rule, a cell is partly crystallised if its cations' strongest Bragg peak is over half a perfect crystal's. Glassy ones have 0.15 to 0.4 of it, and some lie between.", "The hybrid's gaps of these glasses can miss those of real films by about 2 eV either way. Silica's is 9.9 eV against a measured 8.9 (Afanas'ev and Stesmans, 2000).", "The quick quench leaves defects in some films, such as molecules of water, or silicon with under four anions."], "this_stack": {"electron_barrier_ev": 3.793, "hole_barrier_ev": 2.515, "r2scan_gap_at_one_k_point_ev": 0.013}, "mean_of_all_stacks": {"electron_barrier_ev": 3.251, "hole_barrier_ev": 3.06, "percent_with_a_gap": 62.5}, "partly_crystallised": false, "strongest_bragg_peak_of_the_cations": 0.296, "closest_pair_across_without_hydrogen": {"atoms": "S–O", "angstrom": 2.95}, "hydrogens_on_no_anion": 0, "oxygens_with_two_or_more_hydrogens": 1, "quench_ps": 15.3, "structure_from_learned_potential": {"lattice_angstrom": [[10.97, 0.0, 0.0], [-5.485, 9.5, 0.0], [0.0, 0.0, 26.692]], "sites_fractional": [["W", 0.1607, 0.6606, 0.0559], ["S", 0.8276, 0.3278, 0.9972], ["S", 0.8269, 0.3261, 0.114], ["W", 0.3269, 0.9933, 0.0561], ["S", 0.9935, 0.6612, 0.9985], ["S", 0.9941, 0.66, 0.1149], ["W", 0.1606, 0.1611, 0.0564], ["S", 0.8278, 0.827, 0.9974], ["S", 0.8258, 0.8279, 0.1147], ["W", 0.3277, 0.494, 0.0553], ["S", 0.9948, 0.1611, 0.9971], ["S", 0.9931, 0.161, 0.1143], ["W", 0.494, 0.8271, 0.0554], ["S", 0.1607, 0.4947, 0.9971], ["S", 0.161, 0.4939, 0.1139], ["W", 0.4937, 0.3271, 0.0555], ["S", 0.1587, 0.9931, 0.9991], ["S", 0.1612, 0.9945, 0.1152], ["W", 0.6604, 0.6603, 0.0558], ["S", 0.3266, 0.3263, 0.9971], ["S", 0.3281, 0.3284, 0.1142], ["W", 0.828, 0.994, 0.0552], ["S", 0.4944, 0.6613, 0.9968], ["S", 0.4937, 0.6612, 0.1139], ["W", 0.661, 0.1602, 0.0551], ["S", 0.3267, 0.8272, 0.9973], ["S", 0.3279, 0.8271, 0.1142], ["W", 0.8265, 0.4936, 0.0562], ["S", 0.493, 0.1591, 0.997], ["S", 0.4948, 0.1604, 0.1138], ["W", 0.9927, 0.8268, 0.057], ["S", 0.6609, 0.4937, 0.9972], ["S", 0.6595, 0.4935, 0.1145], ["W", 0.9942, 0.3274, 0.0555], ["S", 0.6607, 0.9932, 0.997], ["S", 0.6621, 0.9941, 0.113], ["O", 0.4711, 0.0558, 0.6332], ["O", 0.975, 0.1845, 0.2729], ["O", 0.0343, 0.46, 0.7321], ["Mg", 0.4101, 0.2766, 0.4857], ["Mg", 0.1079, 0.8535, 0.8479], ["Mg", 0.4767, 0.8943, 0.6721], ["O", 0.3826, 0.369, 0.7845], ["O", 0.7776, 0.2189, 0.7131], ["O", 0.7434, 0.0513, 0.4413], ["O", 0.5378, 0.9707, 0.2093], ["O", 0.2225, 0.5985, 0.5391], ["O", 0.6992, 0.6544, 0.7211], ["Mg", 0.9187, 0.239, 0.4375], ["P", 0.7221, 0.3945, 0.4218], ["P", 0.8568, 0.2794, 0.555], ["O", 0.9329, 0.5965, 0.6656], ["O", 0.5959, 0.8333, 0.6994], ["Mg", 0.2485, 0.4298, 0.806], ["Mg", 0.664, 0.2124, 0.78], ["O", 0.5918, 0.3517, 0.4507], ["Mg", 0.2887, 0.0637, 0.2959], ["P", 0.6583, 0.0592, 0.8642], ["P", 0.8795, 0.7618, 0.3179], ["O", 0.8407, 0.7414, 0.6291], ["O", 0.3518, 0.6213, 0.7697], ["P", 0.8448, 0.0176, 0.5733], ["Mg", 0.9656, 0.2271, 0.7247], ["Mg", 0.5706, 0.2286, 0.5885], ["O", 0.5905, 0.1533, 0.8518], ["O", 0.6831, 0.6361, 0.4793], ["O", 0.3965, 0.0982, 0.5058], ["O", 0.7902, 0.1353, 0.8968], ["P", 0.5078, 0.9781, 0.2673], ["P", 0.2767, 0.3626, 0.6689], ["Mg", 0.0907, 0.8853, 0.4031], ["Mg", 0.3997, 0.9983, 0.8691], ["O", 0.1275, 0.2652, 0.6823], ["O", 0.8416, 0.8079, 0.2697], ["O", 0.9226, 0.328, 0.6062], ["O", 0.213, 0.8972, 0.3439], ["O", 0.8199, 0.9852, 0.6271], ["O", 0.6167, 0.4545, 0.2796], ["P", 0.8305, 0.6618, 0.4734], ["P", 0.951, 0.2633, 0.3154], ["O", 0.9656, 0.3198, 0.5136], ["O", 0.2407, 0.0074, 0.892], ["O", 0.2793, 0.8567, 0.821], ["O", 0.5335, 0.9223, 0.8836], ["Mg", 0.5821, 0.1838, 0.6883], ["O", 0.1357, 0.0148, 0.2501], ["P", 0.341, 0.324, 0.368], ["O", 0.0721, 0.2413, 0.7942], ["O", 0.3236, 0.2516, 0.4168], ["O", 0.6693, 0.3534, 0.6479], ["O", 0.3544, 0.5328, 0.4468], ["O", 0.0005, 0.8342, 0.7034], ["O", 0.4034, 0.8329, 0.2851], ["P", 0.0837, 0.1105, 0.5131], ["O", 0.3007, 0.2309, 0.3232], ["Mg", 0.2347, 0.6202, 0.7129], ["O", 0.2162, 0.2529, 0.5094], ["Mg", 0.8738, 0.7249, 0.7615], ["Mg", 0.8094, 0.9089, 0.4602], ["Mg", 0.1875, 0.4264, 0.5068], ["O", 0.5234, 0.0322, 0.74], ["P", 0.5921, 0.9418, 0.4309], ["O", 0.8646, 0.3396, 0.8058], ["O", 0.4639, 0.0873, 0.2735], ["O", 0.9004, 0.6598, 0.5213], ["O", 0.9368, 0.1895, 0.3647], ["O", 0.9133, 0.5758, 0.7779], ["O", 0.775, 0.1024, 0.5546], ["Mg", 0.9531, 0.8226, 0.5617], ["O", 0.2515, 0.8948, 0.4451], ["Mg", 0.6948, 0.005, 0.7393], ["Mg", 0.9751, 0.0115, 0.2827], ["Mg", 0.5141, 0.6463, 0.7284], ["P", 0.3926, 0.2659, 0.7503], ["O", 0.5389, 0.2824, 0.7491], ["O", 0.1054, 0.4148, 0.4341], ["Mg", 0.3213, 0.9383, 0.7529], ["Mg", 0.9179, 0.2059, 0.8362], ["Mg", 0.3378, 0.8156, 0.3545], ["O", 0.4091, 0.4963, 0.5368], ["O", 0.2575, 0.6299, 0.3804], ["O", 0.4973, 0.4566, 0.363], ["O", 0.3092, 0.8568, 0.5352], ["O", 0.8812, 0.0196, 0.7311], ["P", 0.3468, 0.7345, 0.5556], ["Mg", 0.8588, 0.3878, 0.665], ["P", 0.6353, 0.4904, 0.3324], ["O", 0.9671, 0.6922, 0.3169], ["P", 0.2438, 0.5046, 0.4074], ["O", 0.101, 0.5418, 0.8207], ["O", 0.0096, 0.1229, 0.5643], ["O", 0.0271, 0.666, 0.8855], ["O", 0.6959, 0.4093, 0.3631], ["O", 0.3058, 0.5421, 0.8702], ["O", 0.8365, 0.553, 0.4356], ["O", 0.4755, 0.3232, 0.5602], ["Mg", 0.3129, 0.697, 0.8287], ["O", 0.0866, 0.8254, 0.6154], ["O", 0.8091, 0.8934, 0.5385], ["O", 0.3503, 0.7607, 0.6118], ["O", 0.2977, 0.3472, 0.6116], ["O", 0.9895, 0.0929, 0.4681], ["O", 0.9542, 0.8992, 0.3505], ["P", 0.4464, 0.4355, 0.5807], ["Mg", 0.784, 0.8543, 0.6836], ["O", 0.2765, 0.8108, 0.6969], ["O", 0.2756, 0.1109, 0.7561], ["P", 0.9769, 0.4827, 0.7833], ["O", 0.9165, 0.8046, 0.4456], ["P", 0.3566, 0.9552, 0.4872], ["Mg", 0.2804, 0.8938, 0.6274], ["O", 0.792, 0.3106, 0.4223], ["O", 0.499, 0.9604, 0.4724], ["O", 0.1017, 0.9854, 0.5226], ["Mg", 0.6948, 0.5399, 0.6609], ["O", 0.9828, 0.8776, 0.8076], ["O", 0.3771, 0.3112, 0.693], ["O", 0.4882, 0.7714, 0.5354], ["O", 0.2552, 0.4048, 0.365], ["O", 0.7207, 0.0471, 0.813], ["O", 0.5521, 0.5382, 0.6165], ["O", 0.5285, 0.947, 0.3814], ["O", 0.7335, 0.298, 0.5435], ["O", 0.3328, 0.5156, 0.682], ["P", 0.9714, 0.7481, 0.6556], ["Mg", 0.0453, 0.0476, 0.7697], ["O", 0.5959, 0.8059, 0.439], ["Mg", 0.5168, 0.6517, 0.4886], ["O", 0.657, 0.0311, 0.2921], ["O", 0.7309, 0.6519, 0.3466], ["H", 0.1302, 0.8211, 0.3256], ["H", 0.6427, 0.0149, 0.3284], ["H", 0.1006, 0.9285, 0.2316], ["H", 0.562, 0.0591, 0.1935], ["H", 0.3764, 0.5489, 0.8928], ["H", 0.0494, 0.6045, 0.8638], ["H", 0.2281, 0.0652, 0.9156], ["H", 0.9299, 0.6098, 0.895]]}, "structure_after_r2scan": {"lattice_angstrom": [[10.97, 0.0, 0.0], [-5.485, 9.5, 0.0], [0.0, 0.0, 26.692]], "sites_fractional": [["W", 0.1332, 0.591, 0.0624], ["S", 0.7995, 0.2596, 0.0042], ["S", 0.7984, 0.2574, 0.1217], ["W", 0.2999, 0.9254, 0.0621], ["S", 0.965, 0.591, 0.0045], ["S", 0.9669, 0.592, 0.1217], ["W", 0.1325, 0.0907, 0.0628], ["S", 0.7994, 0.758, 0.0038], ["S", 0.7984, 0.7586, 0.1216], ["W", 0.3002, 0.4262, 0.0623], ["S", 0.9669, 0.093, 0.0037], ["S", 0.9661, 0.0918, 0.1215], ["W", 0.4655, 0.7588, 0.0618], ["S", 0.1322, 0.4245, 0.0037], ["S", 0.1332, 0.4251, 0.1213], ["W", 0.4651, 0.2586, 0.0622], ["S", 0.1312, 0.9236, 0.0043], ["S", 0.1334, 0.9249, 0.1214], ["W", 0.6328, 0.5908, 0.0626], ["S", 0.2985, 0.2582, 0.0037], ["S", 0.2993, 0.2588, 0.1212], ["W", 0.8007, 0.9261, 0.0622], ["S", 0.4668, 0.592, 0.0035], ["S", 0.4662, 0.5928, 0.121], ["W", 0.6331, 0.0905, 0.0621], ["S", 0.2986, 0.7583, 0.0031], ["S", 0.2999, 0.7588, 0.1209], ["W", 0.7995, 0.4254, 0.0633], ["S", 0.4665, 0.0919, 0.0033], ["S", 0.4658, 0.092, 0.1206], ["W", 0.9646, 0.7582, 0.0632], ["S", 0.6335, 0.425, 0.0039], ["S", 0.6316, 0.4245, 0.1216], ["W", 0.9651, 0.2586, 0.0627], ["S", 0.634, 0.9253, 0.0031], ["S", 0.6331, 0.9236, 0.1204], ["O", 0.4873, 0.0843, 0.6302], ["O", 0.9757, 0.1985, 0.2705], ["O", 0.0336, 0.464, 0.7311], ["Mg", 0.4262, 0.2939, 0.4807], ["Mg", 0.1174, 0.8869, 0.8484], ["Mg", 0.4833, 0.9181, 0.6675], ["O", 0.3901, 0.3913, 0.7837], ["O", 0.779, 0.2357, 0.715], ["O", 0.7518, 0.0741, 0.4444], ["O", 0.6034, 0.0302, 0.2186], ["O", 0.2209, 0.6103, 0.5403], ["O", 0.6915, 0.6691, 0.7179], ["Mg", 0.9306, 0.2567, 0.4375], ["P", 0.7312, 0.4021, 0.4125], ["P", 0.8682, 0.2837, 0.5567], ["O", 0.0148, 0.6318, 0.6625], ["O", 0.6021, 0.8555, 0.6961], ["Mg", 0.2503, 0.4477, 0.7983], ["Mg", 0.6719, 0.2369, 0.7817], ["O", 0.6013, 0.3434, 0.4431], ["Mg", 0.3006, 0.082, 0.2948], ["P", 0.6643, 0.0798, 0.8655], ["P", 0.887, 0.7771, 0.3136], ["O", 0.8499, 0.7035, 0.6221], ["O", 0.3383, 0.639, 0.7612], ["P", 0.863, 0.0211, 0.5719], ["Mg", 0.9708, 0.2445, 0.7238], ["Mg", 0.589, 0.2575, 0.5866], ["O", 0.5974, 0.1751, 0.8525], ["O", 0.6749, 0.6258, 0.4759], ["O", 0.4, 0.1141, 0.5061], ["O", 0.7983, 0.1545, 0.8969], ["P", 0.5425, 0.0239, 0.2731], ["P", 0.2754, 0.3718, 0.6661], ["Mg", 0.0964, 0.8967, 0.4038], ["Mg", 0.4068, 0.0209, 0.8722], ["O", 0.131, 0.2658, 0.6826], ["O", 0.8496, 0.8316, 0.2673], ["O", 0.9322, 0.3382, 0.608], ["O", 0.2211, 0.9126, 0.343], ["O", 0.8504, 0.9779, 0.6249], ["O", 0.621, 0.4754, 0.2728], ["P", 0.8255, 0.6632, 0.4678], ["P", 0.944, 0.2631, 0.3155], ["O", 0.9765, 0.3234, 0.515], ["O", 0.2492, 0.0393, 0.893], ["O", 0.2887, 0.89, 0.8209], ["O", 0.5401, 0.9467, 0.8868], ["Mg", 0.5934, 0.2091, 0.6864], ["O", 0.1488, 0.0292, 0.2477], ["P", 0.3465, 0.3425, 0.3643], ["O", 0.0754, 0.2565, 0.7923], ["O", 0.3346, 0.2733, 0.4134], ["O", 0.6879, 0.381, 0.6474], ["O", 0.3655, 0.5544, 0.4448], ["O", 0.9834, 0.8327, 0.698], ["O", 0.4396, 0.8745, 0.2874], ["P", 0.0967, 0.1195, 0.508], ["O", 0.2989, 0.2462, 0.32], ["Mg", 0.2185, 0.6417, 0.7016], ["O", 0.2294, 0.2613, 0.506], ["Mg", 0.8686, 0.7297, 0.7583], ["Mg", 0.8211, 0.9282, 0.4569], ["Mg", 0.1972, 0.4403, 0.5061], ["O", 0.5282, 0.0491, 0.7371], ["P", 0.6008, 0.9621, 0.4353], ["O", 0.8728, 0.3583, 0.8077], ["O", 0.4843, 0.1227, 0.2743], ["O", 0.9027, 0.6612, 0.5139], ["O", 0.9502, 0.196, 0.3639], ["O", 0.8727, 0.5531, 0.7609], ["O", 0.7891, 0.1076, 0.5603], ["Mg", 0.9624, 0.8226, 0.5558], ["O", 0.2619, 0.9084, 0.4449], ["Mg", 0.6955, 0.0185, 0.7402], ["Mg", 0.9928, 0.032, 0.2816], ["Mg", 0.5042, 0.6632, 0.7214], ["P", 0.3981, 0.2882, 0.749], ["O", 0.5408, 0.2964, 0.7485], ["O", 0.1153, 0.4321, 0.4335], ["Mg", 0.3259, 0.9703, 0.7531], ["Mg", 0.9245, 0.2223, 0.8366], ["Mg", 0.3511, 0.8361, 0.3545], ["O", 0.4026, 0.5082, 0.5361], ["O", 0.2632, 0.6484, 0.3792], ["O", 0.5037, 0.4727, 0.3573], ["O", 0.3117, 0.8726, 0.5367], ["O", 0.8829, 0.0353, 0.7315], ["P", 0.3454, 0.7456, 0.5569], ["Mg", 0.8779, 0.4189, 0.664], ["P", 0.6401, 0.5058, 0.3261], ["O", 0.973, 0.7066, 0.3082], ["P", 0.2527, 0.524, 0.4061], ["O", 0.0854, 0.5948, 0.8125], ["O", 0.0247, 0.1279, 0.5605], ["O", 0.0309, 0.7063, 0.8873], ["O", 0.6978, 0.4187, 0.3546], ["O", 0.2859, 0.5583, 0.8615], ["O", 0.8359, 0.5619, 0.4274], ["O", 0.4911, 0.349, 0.5572], ["Mg", 0.2958, 0.7145, 0.8203], ["O", 0.0986, 0.8614, 0.6131], ["O", 0.8189, 0.9, 0.5347], ["O", 0.3467, 0.7764, 0.6131], ["O", 0.2984, 0.348, 0.6097], ["O", 0.0016, 0.1071, 0.4639], ["O", 0.9645, 0.91, 0.3482], ["P", 0.4457, 0.4484, 0.5786], ["Mg", 0.7918, 0.868, 0.6852], ["O", 0.2874, 0.8488, 0.6957], ["O", 0.2777, 0.134, 0.7544], ["P", 0.9659, 0.4956, 0.7781], ["O", 0.9083, 0.8088, 0.4414], ["P", 0.3625, 0.9713, 0.4881], ["Mg", 0.2961, 0.932, 0.6176], ["O", 0.8136, 0.3297, 0.4097], ["O", 0.5068, 0.9762, 0.4772], ["O", 0.108, 0.989, 0.5143], ["Mg", 0.683, 0.5522, 0.6589], ["O", 0.9921, 0.8898, 0.801], ["O", 0.3881, 0.3375, 0.6923], ["O", 0.4873, 0.7812, 0.538], ["O", 0.2633, 0.4258, 0.3627], ["O", 0.7226, 0.0649, 0.8135], ["O", 0.5439, 0.554, 0.6157], ["O", 0.535, 0.9673, 0.3862], ["O", 0.7452, 0.3006, 0.5428], ["O", 0.3199, 0.524, 0.6759], ["P", 0.9897, 0.755, 0.6511], ["Mg", 0.0553, 0.0671, 0.7662], ["O", 0.6076, 0.8271, 0.4422], ["Mg", 0.5239, 0.6671, 0.4894], ["O", 0.68, 0.0826, 0.3066], ["O", 0.739, 0.6656, 0.3418], ["H", 0.1412, 0.8386, 0.3233], ["H", 0.6481, 0.054, 0.3419], ["H", 0.1106, 0.94, 0.2308], ["H", 0.6224, 0.1175, 0.2033], ["H", 0.3565, 0.5677, 0.8848], ["H", 0.0381, 0.6395, 0.8636], ["H", 0.2412, 0.1052, 0.9142], ["H", 0.9543, 0.6542, 0.9102]]}, "definitions": "The barrier for holes is the channel's valence edge less the insulator's, and that for electrons is the insulator's conduction edge less the channel's. By our own rule, the glass's valence edge passes over one filled level for every 20 anions, which in oxides usually puts it 0.2 to 0.7 eV under the highest, and with nitrogen can put it further. Its conduction edge passes over up to as many empty levels that are spread over fewer than ten atoms.", "run_times": ["r²SCAN and HSE06 on the channel in our DFT code, 2 runs (3 to 12 atoms): 22 to 28 s each on 16 vCPUs (AMD EPYC, Intel Xeon).", "melt, quench and vibrations of the glass with PET-MAD, 6 runs (117 atoms): 2,552 to 2,746 s each on 4 vCPUs (AMD EPYC).", "r²SCAN relaxation of the glass in our DFT code, 6 runs (117 atoms): 123 to 1,277 s each on 16 vCPUs (AMD EPYC, Intel Xeon).", "levels of the glass in our DFT code, once with HSE06 and twice with dielectric-dependent PBE0, 6 runs (117 atoms): 252 to 378 s each on 16 vCPUs (AMD EPYC, Intel Xeon).", "melt and quench of the film with PET-MAD, 16 runs (142 atoms): 2,325 to 3,486 s each on 4 vCPUs (AMD EPYC).", "relaxation of the sheet on the film with PET-MAD and D3, 16 runs (178 atoms): 477 to 823 s each on 4 vCPUs (AMD EPYC, Intel Xeon).", "r²SCAN+rVV10 relaxation of the stack in our DFT code, 16 runs (178 atoms): 69 to 253 s each on 16 vCPUs (AMD EPYC, Intel Xeon)."]}